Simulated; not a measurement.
{"formula": "W5Mo", "space_group": "Cmmm", "property": "relaxed structure and formation energy", "method": {"name": "r²SCAN", "program": "dft", "known_error": "On alloys and other crystals with few anions or none in our tests, it missed measured formation enthalpies by 0.05 eV per atom and volumes by 1.5% on average. Its competing phases and elements may have used any of our builds. Put on one zero, their energies agreed within 0.13 meV per atom in nine of ten, but about one magnetic run in fifty ended in another state."}, "notes": ["A learned potential took the relaxation's first steps, and DFT finished it. No distortion of lower symmetry was looked for, except any that an order of spins or orbitals brings, so the crystal may be unstable against one.", "The values with spin–orbit coupling rest on a further run, with no atom moved. All the others leave it out.", "The hull is built from a list of measured and predicted phases of these elements, in the same method. Most of those were relaxed by a learned potential and then loosely by DFT, which in a few left the potential's cell as it was.", "In our tests the cohesive energies of 22 transition metals missed by 0.4 eV per atom on average, and a compound carries its elements' errors in proportion.", "The states at the Fermi level are averaged over about 0.1 eV.", "A label such as W1 counts that element's sites, in the structure's order.", "The formation energy is relative to bcc W and bcc Mo."], "structure": {"cell": {"a": 4.478, "b": 13.426, "c": 3.167}, "sites": [["W", "2a", 0, 0, 0], ["W", "4i", 0, 0.3336, 0], ["W", "4j", 0, 0.1667, 0.5], ["Mo", "2c", 0.5, 0, 0.5]], "relaxed_in": "r²SCAN", "before_relaxation": {"source": "a calculated one from the Alexandria database", "space_group": "Cmmm", "cell": {"a": 4.491, "b": 13.503, "c": 3.187}, "sites": [["W", "2a", 0, 0, 0], ["W", "4i", 0, 0.3335, 0], ["W", "4j", 0, 0.1666, 0.5], ["Mo", "2c", 0.5, 0, 0.5]]}}, "values": {"formation_energy_eV_per_atom": -0.001, "energy_above_hull_meV_per_atom": 2, "cohesive_energy_eV_per_atom": 7.58, "band_gap_eV": 0.0, "states_at_fermi_level_per_eV_per_atom": 0.43, "unenhanced_sommerfeld_coefficient_mJ_per_K2_per_mol_of_atoms": 1.01, "density_g_per_cm3": 17.71, "volume_Å3_per_atom": 15.87, "magnetic_order": "none", "formation_energy_with_spin_orbit_eV_per_atom": 0.002, "band_gap_with_spin_orbit_eV": 0.0, "states_at_fermi_level_with_spin_orbit_per_eV_per_atom": 0.41, "dimensions_of_bonding": 3, "is_polar": false, "nearest_neighbours_Å": {"W–Mo": 2.74, "W–W": 2.74}, "neighbours": {"W1": "10 W (4 at 2.74, 4 at 3.16 and 2 at 3.17 Å) and 4 Mo at 2.74 Å", "W2": "2 Mo at 2.74 Å and 12 W (6 at 2.74, 2 at 3.16 and 4 at 3.17 Å)", "W3": "12 W (8 at 2.74 and 4 at 3.17 Å) and 2 Mo at 3.17 Å", "Mo": "12 W (8 at 2.74 and 4 at 3.17 Å) and 2 Mo at 3.17 Å"}, "lowest_mixture_of_other_formulas": [{"formula": "W7Mo", "space_group": "R-3m", "share_of_atoms": 0.889, "formation_energy_eV_per_atom": -0.003, "structure_is_from": "Alexandria"}, {"formula": "WMo", "space_group": "Pm-3m", "share_of_atoms": 0.111, "formation_energy_eV_per_atom": -0.008, "structure_is_from": "OQMD"}], "energy_above_that_mixture_meV_per_atom": 2}, "notes_on_the_results": {"notes": ["Another structure of this formula, one from Alexandria in space group Cmmm too but with its atoms arranged differently, lies 6 meV per atom above the crystal.", "No lower state came from starting with parallel or opposed spins."]}, "run_times": {"relaxation_and_ground_state": ["The learned potential PET-MAD, first guess at the structure, which DFT may not use (6 atoms): 9 s on 4 vCPUs (AMD EPYC).", "r²SCAN single point, 10 runs: from 6 s (6 atoms, 384 k-points, light settings) to 21 s (12 atoms, 168 k-points, spin-polarised, light settings) on 4 vCPUs (AMD EPYC), summing to 1.9 min.", "r²SCAN single point, 2 runs (12 atoms, spin-polarised, light settings): 10 s (168 k-points) and 13 s (192 k-points) on 16 vCPUs (AMD EPYC).", "r²SCAN relaxation (6 atoms, 384 k-points, 6 steps): 13 s on 4 vCPUs (AMD EPYC).", "r²SCAN relaxation (6 atoms, 936 k-points, 6 steps): 9 s on 16 vCPUs (AMD EPYC).", "r²SCAN single point with band energies (6 atoms, 432 k-points, bands at 359 k-points): 6 s on 16 vCPUs (AMD EPYC).", "r²SCAN single point with density of states (6 atoms, 243 k-points, 1,944-point k-mesh for the density of states): 12 s on 4 vCPUs (AMD EPYC).", "r²SCAN+SOC single point with density of states (6 atoms, 243 k-points, 1,944-point k-mesh for the density of states): 21 s on 16 vCPUs (Intel Xeon).", "Together these used 26 vCPU-minutes."]}}